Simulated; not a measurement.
{"film": "amorphous In–Ga oxide (In:Ga = 1:5)", "defect": "an oxygen vacancy", "method": "Plane-wave PAW DFT in VASP 6.6.1, with the potentials In_d, Ga_d_GW, Zn, O and H, at 450 eV, in a periodic amorphous cell of about 72 metal atoms, made self-consistent at the one k-point (¼, ¼, ¼). Each run begins with a rough one in PBEsol, which in a charged cell gives a BRMIX warning, as it starts from neutral atoms. Every run is a single point at a structure that r²SCAN relaxed in our DFT code, in a cell that a learned potential had quenched. A defect's structure is a minimum from a search about one site. It needn't be the lowest there, nor its charge the stable one. The cell has one defect for about 100 O, and a uniform background cancels any charge. Its O are matched to the perfect film's by the least movement, which also names any vacant site, and a distance from the defect is from the nearest of that site and its H. The O K edge is the absorption of X-rays by one O's 1s electron, in the dipole approximation, as the mean of three polarisations. The cell is made self-consistent, without spin, with a whole 1s electron or half of one taken from that O and from the cell, in the meta-GGA r²SCAN or LAK. With that density held, the empty levels are found at four special k-points. A line's energy is its level, plus the cost in total energy of the whole hole in the same functional, plus one constant for each method, which puts crystalline ZnO's highest peak at 537.6 eV, the median of seven published spectra, which span 1.1 eV. Lines are Gaussians, 1 eV wide at half height, and there are no vibrations or excitations of a second electron. Everything is for 528 to 548 eV. The edge is where the cross-section first reaches 0.25 Mb, the mean energy is weighted by it, and a peak is a maximum that stands out by 3% of the highest. An initial-state shift is the depth of r²SCAN's 1s level with no hole, less the mean in the perfect cell. For that, the levels of the half of the atoms that lie furthest from the defect are aligned with the perfect cell's. The O is the hydroxyl's, or at a vacancy the one within 4 Å whose level the vacancy changes most, up or down. It's compared with the O at the same site of the perfect film. A film's spectrum would be the mean over all its O. The initial-state shifts aren't corrected for the charged defect's periodic images or background. In, Ga and Zn count as bonded to O within 2.65, 2.35 and 2.5 Å, and to H within 2.45, 2.2 and 2.25, and H to O within 1.3.", "film's_making": "The film is modelled by 8 cubic, periodic and stoichiometric cells of 180 atoms, with no surface and no hydrogen of their own. A learned potential cooled each from a melt, at 10 K/ps from 1,900 to 700 K, at no pressure. r²SCAN relaxed the cells to zero pressure, though a cube keeps a shear stress of about 1 GPa, and aged them: it put a vacancy (neutral, and +2) or a proton at each O, or a hydride beside each metal atom, relaxed, undid that and relaxed again, and kept any form that was over 0.04 eV lower with no O–O or metal–metal bond. A wider search can still find lower ones. A sputtered or ALD film isn't made so, and its structure may differ.", "known_errors": "At three sites in r²SCAN with a whole hole, a 3×3×3 mesh in place of the four k-points changed the cross-section by 1% on average, and moved the edge and peaks by at most 0.1 eV, though a faint peak can come or go. No larger cell was tried, and no second code has repeated a spectrum.", "lab_check": "Six measured peaks of crystalline β-Ga₂O₃, In₂O₃ and Mg(OH)₂ were compared with our nearest ones. On the scale that we had fixed beforehand, from the highest peaks of ZnO and MgO, r²SCAN's with a whole hole were 1.0 eV off on average, or 30% of the peaks' spacing, which misses our bar of 15%. That matched different peaks of MgO, so after seeing the spectra we set the scale here on ZnO alone. On it the miss is 0.5 eV (15%) with a whole hole in either functional, which is no fresh test. Half a hole does as well on the oxides, but gives no separate first peak in the hydroxide. The heights weren't checked, and we found no measured spectrum of a film like these or of a defect.", "series": "O K edges: oxygen vacancies in amorphous In–Ga oxide (In:Ga = 1:5)", "cell": {"name": "cell 1, site 116", "atoms_with_no_defect": "In12 Ga60 O108", "side_Å": 12.97, "film's_density_g/cm³": 5.5}, "charge": "+2", "metals_about_the_vacant_site_in_the_perfect_film": "Ga4", "atoms_within_4_Å_of_the_defect_or_described_below,_by_their_numbers_in_this_cell,_xyz_in_Å": "the vacant site: 0.00 0.00 0.00; O 152: -0.64 0.80 -1.73; Ga 48: 1.48 0.26 1.56; O 163: -0.14 0.93 1.96; Ga 41: 0.62 -2.12 -0.30; Ga 28: -1.84 0.30 1.64; O 138: 1.92 -1.39 0.91; O 103: -0.64 -2.11 1.30; O 159: -1.05 -2.08 -1.36; O 139: 1.54 -1.36 -1.78; Ga 31: 0.74 0.08 -2.64; O 80: 2.41 1.51 0.53; O 153: -3.02 -0.63 0.55; O 83: -2.53 1.89 0.86; O 125: -0.06 3.33 0.51; Ga 59: 1.68 3.10 -0.02; In 9: -2.43 -2.56 0.13; Ga 42: -2.15 1.39 -2.44; O 95: 2.04 1.35 -2.77; Ga 53: -1.79 3.25 -0.13; O 164: 2.43 -0.13 3.10; In 1: -0.35 3.03 2.57", "O": "atom 95", "is": "the most changed O within 4 Å", "neighbours_(and_how_many_O_each_metal_has)": "Ga at 1.79 Å (4 O), Ga at 1.82 Å (4 O)", "from_the_defect_Å": 3.7, "in_the_perfect_film": "Ga at 1.84 Å (4 O), Ga at 1.85 Å (4 O), Ga at 1.97 Å (5 O)", "moved_from_there_Å": 1.29, "initial-state_shift_in_r²SCAN_eV": -0.84, "of_which_the_change_from_the_perfect_film_eV": -0.94, "absorption_in_the_perfect_film": {"cross-section_in_Mb_at_every_0.5_eV_from_528_eV": {"r²SCAN, whole hole": "0.00 0.00 0.00 0.00 0.00 0.00 0.00 0.01 0.03 0.10 0.27 0.53 0.77 1.03 1.29 1.22 1.11 1.07 0.85 0.70 0.60 0.52 0.52 0.63 0.70 0.68 0.62 0.59 0.55 0.52 0.51 0.49 0.48 0.46 0.42 0.37 0.34 0.31 0.28 0.29 0.29", "r²SCAN, half a hole": "0.00 0.00 0.00 0.00 0.00 0.00 0.01 0.02 0.06 0.14 0.24 0.34 0.46 0.71 1.04 1.22 1.31 1.25 1.06 0.94 0.79 0.65 0.66 0.79 0.87 0.82 0.78 0.76 0.72 0.70 0.65 0.61 0.60 0.57 0.51 0.48 0.46 0.39 0.36 0.34 0.32", "LAK, whole hole": "0.00 0.00 0.00 0.00 0.00 0.00 0.00 0.01 0.04 0.13 0.32 0.58 0.78 1.03 1.28 1.21 1.10 0.98 0.76 0.65 0.57 0.49 0.48 0.58 0.66 0.65 0.61 0.58 0.54 0.51 0.51 0.50 0.47 0.45 0.40 0.35 0.33 0.30 0.28 0.28 0.28"}, "peaks_in_eV_(and_Mb)": {"r²SCAN, whole hole": "535.1 (1.31), 540.1 (0.70)", "r²SCAN, half a hole": "536.1 (1.32), 540.0 (0.87)", "LAK, whole hole": "535.1 (1.29), 540.1 (0.67)"}, "edge_eV": {"r²SCAN, whole hole": 532.95, "r²SCAN, half a hole": 533.03, "LAK, whole hole": 532.85}, "mean_energy_eV": {"r²SCAN, whole hole": 539.01, "r²SCAN, half a hole": 539.53, "LAK, whole hole": 538.95}}, "absorption_with_the_defect": {"cross-section_in_Mb_at_every_0.5_eV_from_528_eV": {"r²SCAN, whole hole": "0.00 0.00 0.00 0.00 0.00 0.03 0.08 0.20 0.37 0.55 0.69 0.76 0.79 0.93 1.05 0.90 0.73 0.66 0.65 0.61 0.62 0.83 0.91 0.75 0.61 0.56 0.47 0.36 0.31 0.32 0.35 0.34 0.32 0.29 0.28 0.31 0.35 0.37 0.36 0.33 0.32", "r²SCAN, half a hole": "0.00 0.00 0.00 0.00 0.01 0.04 0.10 0.19 0.30 0.43 0.56 0.63 0.76 0.90 0.97 0.98 0.93 0.88 0.79 0.66 0.75 1.00 1.10 1.01 0.94 0.80 0.59 0.46 0.44 0.47 0.45 0.42 0.37 0.33 0.35 0.37 0.42 0.42 0.39 0.36 0.36", "LAK, whole hole": "0.00 0.00 0.00 0.00 0.01 0.04 0.10 0.21 0.39 0.54 0.67 0.75 0.79 0.91 1.03 0.90 0.72 0.64 0.63 0.59 0.59 0.77 0.85 0.72 0.59 0.55 0.48 0.36 0.30 0.31 0.35 0.34 0.32 0.28 0.27 0.31 0.34 0.35 0.33 0.31 0.31"}, "peaks_in_eV_(and_Mb)": {"r²SCAN, whole hole": "534.9 (1.05), 538.8 (0.92), 543.1 (0.35), 546.6 (0.37)", "r²SCAN, half a hole": "535.3 (0.99), 538.9 (1.10), 546.3 (0.43)", "LAK, whole hole": "535.0 (1.03), 538.9 (0.86), 543.1 (0.35), 546.5 (0.35)"}, "edge_eV": {"r²SCAN, whole hole": 531.67, "r²SCAN, half a hole": 531.79, "LAK, whole hole": 531.62}, "mean_energy_eV": {"r²SCAN, whole hole": 538.37, "r²SCAN, half a hole": 538.78, "LAK, whole hole": 538.31}}, "change_from_the_perfect_film_eV": {"edge": {"r²SCAN, whole hole": -1.29, "r²SCAN, half a hole": -1.24, "LAK, whole hole": -1.23}, "mean energy": {"r²SCAN, whole hole": -0.64, "r²SCAN, half a hole": -0.75, "LAK, whole hole": -0.64}}, "run_times": ["r²SCAN ground state, with core levels and field gradients, in VASP, 2 runs (179 to 180 atoms): 590 to 667 s each on 16 vCPUs (AMD EPYC, Intel Xeon).", "r²SCAN single point with a core hole, and its absorption at that density, in VASP, 2 runs (179 to 180 atoms): 1,599 to 2,084 s each on 16 vCPUs (AMD EPYC, Intel Xeon).", "r²SCAN single point with half a core hole, and its absorption at that density, in VASP, 2 runs (179 to 180 atoms): 1,648 to 2,543 s each on 16 vCPUs (AMD EPYC, Intel Xeon).", "LAK single point with a core hole, and its absorption at that density, in VASP, 2 runs (179 to 180 atoms): 2,558 to 2,572 s each on 16 vCPUs (AMD EPYC).", "LAK ground state, with core levels and field gradients, in VASP, 2 runs (179 to 180 atoms): 637 to 862 s each on 16 vCPUs (AMD EPYC)."]}